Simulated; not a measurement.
{"subject": "Diffusion of one Cl adatom on bare GaN(10-10)", "series": ["Adatoms on bare GaN(10-10), in which the adatom changes", "Cl adatoms on bare faces of compounds and semiconductors, in which the substrate changes"], "substrate": "The cell has Ga₄₈N₄₈ and one adatom, in 10.85 × 10.35 Å at 118°, and is 24.6 Å high. The slab was cut from the bulk crystal, with 4 bilayers and a bare, relaxed back. The lowest 2 are held. Its lattice constants are r²SCAN+rVV10's. The clean slab was relaxed in each semilocal method, also from one random shake, which found nothing lower by over 0.02 eV.", "method": {"r²SCAN+rVV10": "Plane-wave PAW in the DFT code, with a cutoff of 510 eV (the middle of a smooth one), 2 × 2 k-points centred on Γ, Gaussian smearing of 0.01 eV extrapolated to zero, and a dipole correction. Spin is collinear, with a free moment. Each site and saddle is converged to 0.03 eV/Å on DFT's own forces, and each saddle's DFT curvature along its path is negative or nearly zero, unless a doubt says otherwise. Forces had an SCF tolerance of 1e-6 eV an atom, which is looser than the default. Each energy had the default, and the program's search for lower electronic states.", "rev-vdW-DF2": "Converged in the same way in the same cell, with a cutoff of 510 eV. Its points began at r²SCAN+rVV10's, and it had no search of its own for other sites or paths.", "PBEsol": "Converged in the same way in the same cell, with a cutoff of 510 eV. Its points began at r²SCAN+rVV10's, and it had no search of its own for other sites or paths.", "HSE06+D3(BJ)": "Single points on r²SCAN+rVV10's structures, at 510 eV, with the search for lower electronic states. D3 has its published weights, under which its coefficients can jump along a path, so the barriers are HSE06's without it. Only each route's highest saddle was repeated.", "search": "The learned potential PET-MAD-S v1.6.0, corrected to this case's 69 r²SCAN+rVV10 points, proposed the structures. From 18 unlike places it found 1 site and traced 2 paths between sites. Exchange with the surface's atoms isn't covered. Every energy here is DFT's, but which sites a saddle joins, and the stability of each point in other directions, rest on that corrected potential. Routes that stop at a minimum beneath the surface weren't sought.", "left_out": "The energies have no zero-point or thermal part, and no spin–orbit coupling. The cell is neutral, and the surface has no defects but those named."}, "known_errors": ["Against 87 measured barriers on flat faces, mostly of metals, r²SCAN+rVV10's median error is 26% (0.08 eV), more often too high than too low, which misses our mark of 20%. Between cases that share an adatom or a substrate and differ by over 0.1 eV, it has the right order in 169 of 186 pairs, with a mean error of 47% of the mean difference. The measurements have errors too, and those of different laboratories sometimes differ severalfold. Only 9 of them aren't on metals (Ge(001), Si(001), TiO2(110), graphene), and there the median error is 31% (0.09 eV), or 26% in PBEsol.", "Against 26 measured adsorption energies of metal atoms, nearly all on metals, r²SCAN+rVV10's median error is 26% (0.53 eV; always guessing the measured median gives 15%), and it binds too strongly in 21. That misses our mark of 10%.", "A harder search from other starts, begun on another potential, was made for 19 random cases of this sort (4 slower ones, on the less symmetric faces above all, had not ended, and may do worse). It changed 1 of 18 barriers by over 0.03 eV (+0.12 eV), and 3 more had a value in only one of the searches. Rearranged structures are only met by chance, and it met one over 0.1 eV below the usual search's lowest in 4 of those cases. In one its lowest site was 0.1 eV (3%) lower.", "Thicker or wider slabs of this sort weren't tried with an adatom."], "meanings": "An adsorption energy is from the clean slab and the free atom, and is negative where the atom binds. A barrier for hopping is the highest saddle on the lowest route that was found from the adatom's lowest site to a copy of it, less that site's energy. A structure counts as rearranged, and not as a site, if an atom of the slab has left its place, or if the adatom lies over 2 Å below where it would touch the slab from above (by covalent radii).", "energies_eV": {"barrier for hopping, in any other direction": {"r²SCAN+rVV10": 1.607, "rev-vdW-DF2": 1.331, "PBEsol": 1.379, "HSE06": 1.606}, "adsorption energy": {"r²SCAN+rVV10": -2.937, "rev-vdW-DF2": -2.648, "PBEsol": -2.684, "HSE06+D3(BJ)": -2.861}}, "not_found": ["r²SCAN+rVV10 has no barrier for hopping in the easiest direction, as it didn't converge on a saddle at the top of the path."], "agreement_between_methods": ["The adsorption energy spans 0.289 eV among these 4 methods, or 10% of their mean size.", "They agree on the sign of each energy that more than one of them gives."], "rates_per_second": {"about": "At 25, 100, 250 and 400 °C, for crossing one copy of that saddle from the site that its barrier counts from, by transition-state theory with no tunnelling or recrossing. Every method takes r²SCAN+rVV10's prefactors, which treat the adatom alone, on a held slab, as a quantum harmonic oscillator. The prefactors haven't been checked against measurements, and an error of 0.1 eV in a barrier changes a rate 49-fold at 25 °C and 5.6-fold at 400 °C.", "hopping, in any other direction": {"prefactor": "6.0e12, 5.8e12, 5.7e12, 5.6e12 (from vibrations of 1.8, 2.3 and 9.9 THz at the site, and 1.3 and 5.6 THz across the saddle)", "r²SCAN+rVV10": "4.1e-15, 1.2e-9, 1.9e-3, 5.2e0", "rev-vdW-DF2": "1.9e-10, 6.2e-6, 8.6e-1, 6.1e2", "PBEsol": "2.9e-11, 1.4e-6, 3.0e-1, 2.7e2", "HSE06": "4.3e-15, 1.2e-9, 1.9e-3, 5.3e0", "fastest_over_slowest": "4.6e4, 5.3e3, 4.6e2, 1.2e2"}}, "routes_in_r²SCAN+rVV10": {"barrier for hopping, in any other direction": "The route runs across [1-210]. On the corrected potential the route has 1 move, of 5.2 Å, and advances by (-2.5, 4.5) Å."}, "sites_and_saddles_in_r²SCAN+rVV10": {"lowest site": {"nearest_neighbours_A": "1 Ga at 2.16", "height_over_the_clean_slab's_outermost_atom_A": 2.18, "most_displaced_atom_of_the_slab": "Ga, by 0.34 Å", "adatom's_Bader_charge_e": -0.62, "adatom's_Hirshfeld_moment_muB": 0.03, "cell's_moment_muB": 1.0, "highest_filled_and_lowest_empty_level_at_the_sampled_k_points_from_the_vacuum_eV": {"r²SCAN+rVV10": [-6.45, -5.44], "HSE06+D3(BJ)": [-6.89, -4.95]}, "atoms_around_the_adatom_A": "Cl 0.00 0.00 0.00; Ga -0.15 0.27 -2.13; N -1.05 1.94 -2.44; N -1.23 -1.04 -3.07; N 1.54 0.46 -3.07; N 1.39 -2.56 -2.22; Ga -3.00 -1.10 -2.41; Ga 2.56 1.92 -2.41; Ga -0.32 -2.75 -2.98; Ga 2.48 -1.23 -2.98"}, "saddle of the hop in another direction": {"energy_over_the_lowest_site_eV": 1.607, "nearest_neighbours_A": "1 N at 2.43, 1 Ga at 3.20, 2 Ga at 3.43", "height_over_the_clean_slab's_outermost_atom_A": 2.14, "most_displaced_atom_of_the_slab": "N, by 0.27 Å", "adatom's_Bader_charge_e": -0.47, "adatom's_Hirshfeld_moment_muB": 0.47, "cell's_moment_muB": 1.0, "highest_filled_and_lowest_empty_level_at_the_sampled_k_points_from_the_vacuum_eV": {"r²SCAN+rVV10": [-6.2, -4.8], "HSE06+D3(BJ)": [-6.73, -4.36]}, "adatom's_rough_share_of_the_motion_along_the_path": 0.92, "atoms_around_the_adatom_A": "Cl 0.00 0.00 0.00; N 0.16 -0.30 -2.41; Ga 1.03 -1.90 -2.36; Ga -1.61 -0.49 -2.99; Ga 1.29 1.08 -2.99; Ga -1.45 2.68 -2.34; N -2.65 -1.79 -2.16; N 2.95 1.25 -2.16; N -2.48 1.23 -3.02; N 0.32 2.75 -3.02"}}, "clean_surface": {"band_edges_on_a_Γ_centred_2x2_mesh_from_the_vacuum_eV": {"r²SCAN+rVV10": [-5.87, -3.9], "HSE06+D3(BJ)": [-6.27, -3.46]}, "the_same_at_the_k_points_of_the_adatom's_runs,_which_can_miss_the_edges": {"r²SCAN+rVV10": [-5.87, -3.91], "HSE06+D3(BJ)": [-6.27, -3.46]}}, "free_atom": {"moment_muB": {"r²SCAN+rVV10": 1.0, "rev-vdW-DF2": 1.0, "PBEsol": 1.0, "HSE06+D3(BJ)": 1.0}}, "run_times": ["r²SCAN+rVV10 relaxation of a clean slab (96 atoms): 100 s on 16 vCPUs (AMD EPYC).", "search for sites and paths on the learned potential PET-MAD-S v1.6.0 (97 atoms): 245 s on 8 vCPUs (AMD EPYC).", "r²SCAN+rVV10 single points that steer the search in the DFT code, 6 runs (97 atoms): 153 to 395 s each on 16 vCPUs (AMD EPYC, AMD EPYC 9755, Intel Xeon, Intel Xeon 6975P-C).", "search for sites and paths on the learned potential PET-MAD-S v1.6.0, corrected to the DFT points so far, 4 runs (97 atoms): 171 to 390 s each on 8 vCPUs (AMD EPYC, Intel Xeon).", "r²SCAN+rVV10 points that settle a minimum, and its search for lower states, in the DFT code (97 atoms): 679 s on 16 vCPUs (Intel Xeon).", "r²SCAN+rVV10 points that settle a saddle, and its search for lower states, in the DFT code, 5 runs (97 atoms): 397 to 6,118 s each on 16 vCPUs (AMD EPYC, Intel Xeon).", "r²SCAN+rVV10 single point of a clean slab, with the search for lower states, in the DFT code (96 atoms): 75 s on 16 vCPUs (AMD EPYC).", "r²SCAN+rVV10 states of a free atom in the DFT code (1 atoms): 708 s on 8 vCPUs (Intel Xeon).", "r²SCAN+rVV10 single point of a clean slab, for its band edges, in the DFT code (96 atoms): 11 s on one H200.", "r²SCAN+rVV10 single points for the adatom's vibrations in the DFT code, 2 runs (97 atoms): 197 to 317 s each on 16 vCPUs (AMD EPYC, Intel Xeon).", "rev-vdW-DF2 relaxation of a clean slab, 2 runs (96 atoms): 28 to 140 s each on 16 vCPUs (AMD EPYC).", "rev-vdW-DF2 single point of a clean slab, with the search for lower states, in the DFT code (96 atoms): 91 s on 16 vCPUs (AMD EPYC).", "rev-vdW-DF2 states of a free atom in the DFT code (1 atoms): 149 s on 8 vCPUs (AMD EPYC).", "rev-vdW-DF2 points that settle a minimum, and its search for lower states, in the DFT code (97 atoms): 164 s on 16 vCPUs (AMD EPYC).", "rev-vdW-DF2 points that settle a saddle, and its search for lower states, in the DFT code (97 atoms): 307 s on 16 vCPUs (AMD EPYC).", "PBEsol relaxation of a clean slab, 2 runs (96 atoms): 22 to 100 s each on 16 vCPUs (AMD EPYC).", "PBEsol single point of a clean slab, with the search for lower states, in the DFT code (96 atoms): 62 s on 16 vCPUs (AMD EPYC).", "PBEsol states of a free atom in the DFT code (1 atoms): 95 s on 8 vCPUs (Intel Xeon).", "PBEsol points that settle a minimum, and its search for lower states, in the DFT code (97 atoms): 198 s on 16 vCPUs (AMD EPYC).", "PBEsol points that settle a saddle, and its search for lower states, in the DFT code (97 atoms): 235 s on 16 vCPUs (Intel Xeon).", "HSE06+D3(BJ) single point of a clean slab, with the search for lower states, in the DFT code (96 atoms): 38 s on one H200.", "HSE06+D3(BJ) states of a free atom in the DFT code (1 atoms): 145 s on 8 vCPUs (Intel Xeon).", "HSE06+D3(BJ) single point of a clean slab, for its band edges, in the DFT code (96 atoms): 11 s on one H200.", "HSE06+D3(BJ) single points, with the search for lower states, in the DFT code (97 atoms): 4,487 s on 32 vCPUs (Intel Xeon)."]}